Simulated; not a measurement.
{"formula": "MgZn4Se5", "space_group": "P3m1", "property": "a calculation that gave no result", "of": {"calculation": "a search for hops corrected by DFT", "settings": {"ion": "Se", "by": "vacancy", "directions": 1}}, "method": {"name": "a search for hops corrected by DFT, for the crystal as relaxed in r²SCAN", "program": "UPET 0.3.1, and the DFT code"}, "notes": ["The remaining notes are on the crystal's structure and ground state.", "The gap in r²SCAN is typically 20 to 30% too narrow, by our tests."], "structure": {"cell": {"a": 4.038, "c": 33.209}, "sites": [["Mg", "1a", 0, 0, 0], ["Mg", "1a", 0, 0, 0.2048], ["Zn", "1a", 0, 0, 0.4056], ["Zn", "1a", 0, 0, 0.6024], ["Zn", "1a", 0, 0, 0.7991], ["Zn", "1b", "1/3", "2/3", 0.1023], ["Zn", "1b", "1/3", "2/3", 0.3072], ["Zn", "1b", "1/3", "2/3", 0.504], ["Zn", "1b", "1/3", "2/3", 0.7008], ["Zn", "1b", "1/3", "2/3", 0.8974], ["Se", "1a", 0, 0, 0.1271], ["Se", "1a", 0, 0, 0.3315], ["Se", "1a", 0, 0, 0.5283], ["Se", "1a", 0, 0, 0.7251], ["Se", "1a", 0, 0, 0.9222], ["Se", "1b", "1/3", "2/3", 0.0285], ["Se", "1b", "1/3", "2/3", 0.2334], ["Se", "1b", "1/3", "2/3", 0.4299], ["Se", "1b", "1/3", "2/3", 0.6267], ["Se", "1b", "1/3", "2/3", 0.8234]], "relaxed_in": "r²SCAN", "starting_structure": "a calculated one from the Alexandria database"}, "ground_state": {"method": "r²SCAN", "program": "dft", "energy_above_hull_meV_per_atom": 14, "magnetic_order": "none"}, "notes_on_the_results": {"notes": ["No barrier is given for Se by vacancies, since DFT moves the vacancy's atoms so far from the learned potential's places that it may be another one. The search ran in the learned potential PET-OMat, in a supercell of 80 atoms that repeats every 8.1 Å, with the crystal's lattice held. The vacancy is made by removing Se²⁻, against a uniform background charge. As the potential relaxes it in this supercell, without DFT, the vacancy is lowest at Se6. It is 0.01 eV higher at Se2, 0.02 eV higher at Se10, 0.03 eV higher at Se7 and 0.04 eV higher at Se9. In r²SCAN, Se3 is the lowest, and Se9 is 0.02 eV higher, Se8 is 0.06 eV higher, Se4 is 0.08 eV higher, Se2 is 0.08 eV higher, Se5 is 0.11 eV higher, Se10 is 0.17 eV higher, Se7 is 0.57 eV higher, Se6 is 0.69 eV higher and Se1 is 0.78 eV higher. As DFT relaxed Se6, an atom moved 1.7 Å, so its energy may be another form's. As DFT relaxed Se2, an atom moved 1.4 Å, so its energy may be another form's. As DFT relaxed Se10, an atom moved 1.6 Å, so its energy may be another form's. As DFT relaxed Se7, an atom moved 1.7 Å, so its energy may be another form's. As DFT relaxed Se9, an atom moved 1.5 Å, so its energy may be another form's. As DFT relaxed Se4, an atom moved 1.5 Å, so its energy may be another form's. As DFT relaxed Se8, an atom moved 1.6 Å, so its energy may be another form's. As DFT relaxed Se3, an atom moved 1.5 Å, so its energy may be another form's. As DFT relaxed Se1, an atom moved 1.7 Å, so its energy may be another form's. As DFT relaxed Se5, an atom moved 1.7 Å, so its energy may be another form's. Energies are counted from the vacancy's lowest form, and the potential's values, in the same supercell, are in brackets. Those values and all of the potential's other figures below come from structures that the potential relaxed and DFT didn't. The potential's figures are counted from its own lowest form, which it puts 0.05 eV below the one that is lowest in r²SCAN. The vacancy's hop calculated in r²SCAN is one from Se1 to Se1, of 4.04 Å along a, with its saddle at 2.31 eV (1.05). DFT's steps broke off before they had settled the form that is 0.08 eV higher, the form that is 0.06 eV higher, the form that is 0.78 eV higher and the saddle at 2.31 eV, so each of those energies is only the last step's, and is no result. The potential's own energies, on structures that it relaxed and DFT didn't, give 1.05 eV in this supercell. Taken as they stand, DFT's give a path in the ab plane at 2.31 eV. That figure comes from a run that broke down, so it is no result. Within one search, any second potential only recalculates the energies, with no atom moved, and its figures aren't given here."]}, "run_times": {"this_calculation": ["The learned potential PET-MAD, relaxations and nudged elastic bands for a vacancy's hops, then single points of the smaller cell in PET-OMat (79 atoms, at least 8 paths, minima and saddles relaxed again with 319 atoms): 4.0 h on 16 vCPUs (AMD EPYC).", "The learned potential PET-OMat, relaxations and nudged elastic bands for a vacancy's hops, then single points of the smaller cell in PET-MAD (79 atoms, at least 14 paths, minima and saddles relaxed again with 319 atoms): 3.4 h on 16 vCPUs (AMD EPYC).", "The learned potential PET-OMat, finite-difference Hessian to precondition DFT's steps, 11 runs (79 atoms): 49 to 74 s each on 4 vCPUs (AMD EPYC), summing to 12 min.", "r²SCAN single point, 121 runs (79 atoms, 1 k-point, charged cell): 47 s to 2.1 min each on 4 vCPUs (AMD EPYC), summing to 2.2 h.", "Together these used 127 vCPU-hours."]}}